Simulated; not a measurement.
{"material": "P6₃/mmc Hf(10-10) on Fm-3m LaSb(100)", "family": "joints between two conductors", "design": {"substrate": "LaSb", "film": "Hf", "fit": 1}, "method": "One abrupt interface between two stoichiometric slabs in vacuum, at 0 K, with the film strained to the substrate. Indices are on the axes of each space group's standard setting. Each crystal was relaxed beforehand in r²SCAN+rVV10 in VASP. The learned potential PET-MAD ranked its faces and endings, and with D3 chose the arrangement, and but for magnetic metals and some other magnets set the film's thinning and inner displacements and each slab's far face, which DFT holds as they are. r²SCAN+rVV10 in our DFT code (PAW, 480 eV, dipole correction) relaxed up to 6 Å on each side of the interface, and the same atoms of each slab alone, for up to three pairs of endings. The values are those of the pair with the highest work of separation less the cost of its two cuts, which is the potential's less what the bare slabs gain in DFT.", "check_against_measurements": {"summary": "The works were compared with published values for 30 pairs. The 6 pairs of solid elements, whose values rest on estimated surface energies, were 0.27 J/m² off (root mean square), but the 24 of a metal on a carbide, nitride or boride, mostly measured as liquid drops and then raised by 28% (the median by which the solid metals' calculated surface energies exceed their liquids' measured surface tensions), were 1.3 J/m² too high on average, and their differences hardly beat predicting none (1.15 against 1.26 J/m²). The work functions of 41 faces, nearly all of elements, were 0.31 eV off, and 0.11 eV too low on average. Works between other compounds, and the distance, are unchecked. About a fifth of the library was added after this comparison: most of its magnets, ordered alloys and semimetals, every crystal of over 24 atoms, and those with Pr, Nd or a noble gas.", "properties": {"work of separation": {"bar": "missed, with an error in a change of 1.18 J/m², against a bar of 0.45 and 1.44 for predicting no change", "least_change_taken_as_resolved": "1.45 J/m²"}, "contact potential": {"bar": "missed, with an error in a change of 0.41 eV, against a bar of 0.30 and 0.82 for predicting no change", "least_change_taken_as_resolved": "0.45 eV"}}}, "warnings": ["Nothing tests how far the two crystals would react in time, or whether this interface could be grown. Other faces, endings or oxygen contents can give very different values."], "caution": "Some of these results are doubtful; see the notes after them.", "substrate": {"formula": "LaSb", "space_group": "Fm-3m", "lattice_lengths_A": [6.539, 6.539, 6.539], "face": "(100)", "cells_in_the_ending": 1, "outer_planes_before_relaxing": "LaSb, LaSb at 3.3 Å", "on_the_relaxed_bare_face": "each element's outermost atom lies at a depth of 0.0 Å for Sb and 0.1 Å for La", "bare_work_function_eV": 3.91}, "film": {"formula": "Hf", "space_group": "P6_3/mmc", "lattice_lengths_A": [3.183, 3.183, 5.022], "face": "(10-10)", "cells_in_the_ending": 1, "outer_planes_before_relaxing": "Hf, Hf at 0.9 Å, Hf at 2.8 Å", "note": "The lattice lengths are the unstrained crystal's, and the bare levels the strained film's.", "bare_work_function_eV": 4.0}, "fit": "4 cells of Hf(10-10) on 3 of LaSb(100), with [1-210] along [001], in 64.1 Å² and 64 atoms; the film is strained by +2.7% and −2.4% in the plane and −0.4% along its normal", "values": {"work_of_separation_J_per_m2": 2.07, "shortest_distance_across_A": 3.0, "contact_potential_eV": 0.09}, "standard_errors": {}, "definitions": {"work_of_separation_J_per_m2": "The energy to part the interface into two relaxed slabs, with the film still strained.", "shortest_distance_across_A": "The shortest distance between an atom of the substrate and one of the film.", "contact_potential_eV": "The film's work function less the substrate's, on the bare faces that join."}, "search": ["the learned potential PET-MAD, with D3's dispersion, relaxed 32 placings, and has a work of separation of 2.14 J/m² for this one", "LaSb ends, before relaxing and in one cell of its face, in LaSb, LaSb at 3.3 Å", "Hf ends, before relaxing and in one cell of its face, in Hf, Hf at 0.9 Å, Hf at 2.8 Å"], "other_endings": [], "bonding": "shortest distance across 3.00 Å (Hf–Sb, the film's atom first); contacts within 1.17 times their covalent radii and 0.7 Å of both atoms' shortest: Hf–Sb 12.5 per nm² at 3.00–3.17 Å, Hf–La 12.5 per nm² at 3.37–3.60 Å", "structure": {"cell_A": [[4.624, 4.624, 0.0], [-9.247, 4.624, 0.0], [0.0, 0.0, 38.4]], "symbols": "La Sb La Sb La Sb La Sb La Sb La Sb La Sb La Sb La Sb La Sb La Sb La Sb Hf Hf Hf Hf Hf Hf Hf Hf Hf Hf Hf Hf Hf Hf Hf Hf Hf Hf Hf Hf Hf Hf Hf Hf Hf Hf Hf Hf Hf Hf Hf Hf Hf Hf Hf Hf Hf Hf Hf Hf", "substrate_atoms": 24, "positions_from_the_learned_potential_A": [[-2.31, 6.95, 7.36], [-4.63, 4.64, 7.2], [-4.62, 4.64, 10.49], [-2.32, 6.95, 10.52], [-2.33, 6.96, 13.77], [-4.62, 4.62, 13.78], [-4.48, 4.48, 16.98], [-2.42, 7.04, 17.23], [2.31, 2.33, 7.36], [-0.0, 0.01, 7.2], [0.0, 0.01, 10.49], [2.31, 2.32, 10.52], [-6.91, 6.92, 13.77], [-9.24, 4.62, 13.79], [-0.12, 0.13, 17.01], [-6.8, 6.82, 17.23], [-2.31, 2.33, 7.36], [-0.0, 4.64, 7.2], [0.0, 4.64, 10.49], [-2.32, 2.32, 10.52], [-2.3, 2.31, 13.69], [0.0, 4.62, 13.7], [0.01, 4.62, 16.78], [-2.31, 2.3, 16.91], [1.74, 2.86, 31.2], [1.17, 5.75, 30.33], [2.9, 4.02, 28.52], [-2.3, 2.29, 27.63], [1.75, 2.87, 25.77], [1.17, 5.76, 24.9], [2.92, 4.03, 23.03], [-2.29, 2.29, 22.22], [1.7, 2.93, 20.09], [1.3, 5.88, 19.52], [-4.04, 4.02, 31.2], [-4.61, 6.91, 30.33], [-2.87, 5.18, 28.52], [-3.45, 8.07, 27.63], [-4.03, 4.02, 25.77], [-4.61, 6.91, 24.9], [-2.88, 5.18, 23.04], [-3.38, 8.0, 22.11], [-4.06, 4.07, 20.44], [-4.61, 6.92, 19.47], [-0.57, 0.55, 31.2], [-1.14, 3.44, 30.33], [0.59, 1.71, 28.52], [0.01, 4.6, 27.63], [-0.56, 0.55, 25.77], [-1.14, 3.45, 24.9], [0.6, 1.71, 23.04], [0.01, 4.6, 22.11], [-0.51, 0.52, 20.44], [-1.26, 3.33, 19.51], [-1.72, 6.33, 31.2], [-6.92, 4.59, 30.33], [-5.19, 2.87, 28.52], [-5.77, 5.76, 27.63], [-1.72, 6.33, 25.77], [-6.92, 4.6, 24.9], [-5.18, 2.87, 23.03], [-5.83, 5.83, 22.11], [-1.65, 6.28, 20.1], [-6.92, 4.61, 19.46]], "relaxed_positions_A": [[-2.31, 6.95, 7.36], [-4.63, 4.64, 7.2], [-4.62, 4.64, 10.49], [-2.32, 6.95, 10.52], [-2.32, 6.95, 13.79], [-4.62, 4.63, 13.76], [-4.52, 4.53, 16.97], [-2.39, 7.02, 17.3], [2.31, 2.33, 7.36], [-0.0, 0.01, 7.2], [0.0, 0.01, 10.49], [2.31, 2.32, 10.52], [-6.92, 6.93, 13.79], [-9.24, 4.63, 13.77], [-0.09, 0.09, 16.98], [-6.84, 6.85, 17.3], [-2.31, 2.33, 7.36], [-0.0, 4.64, 7.2], [0.0, 4.64, 10.49], [-2.32, 2.32, 10.52], [-2.31, 2.32, 13.71], [0.0, 4.63, 13.66], [0.01, 4.63, 16.75], [-2.31, 2.31, 16.98], [1.74, 2.88, 31.29], [1.17, 5.76, 30.42], [2.9, 4.04, 28.62], [-2.3, 2.3, 27.72], [1.75, 2.88, 25.86], [1.17, 5.77, 25.0], [2.92, 4.03, 23.11], [-2.3, 2.3, 22.31], [1.68, 2.95, 20.15], [1.3, 5.89, 19.6], [-4.04, 4.03, 31.29], [-4.61, 6.92, 30.42], [-2.88, 5.19, 28.62], [-3.45, 8.08, 27.72], [-4.03, 4.03, 25.86], [-4.61, 6.93, 25.0], [-2.89, 5.19, 23.11], [-3.38, 8.01, 22.19], [-4.06, 4.06, 20.51], [-4.61, 6.93, 19.54], [-0.57, 0.56, 31.29], [-1.14, 3.45, 30.42], [0.59, 1.72, 28.62], [0.01, 4.61, 27.72], [-0.56, 0.57, 25.86], [-1.14, 3.46, 25.0], [0.6, 1.71, 23.11], [0.02, 4.61, 22.23], [-0.53, 0.54, 20.51], [-1.27, 3.34, 19.59], [-1.72, 6.34, 31.29], [-6.92, 4.61, 30.42], [-5.19, 2.88, 28.62], [-5.77, 5.77, 27.72], [-1.72, 6.35, 25.86], [-6.92, 4.61, 25.0], [-5.19, 2.89, 23.11], [-5.83, 5.84, 22.19], [-1.65, 6.28, 20.14], [-6.92, 4.62, 19.54]], "largest_force_eV_per_A": 0.032}, "notes_on_the_results": {"warnings": ["LaSb has few states at its Fermi level, which its faces, strain or doping can therefore move, and it's calculated without spin–orbit coupling."]}, "run_times": ["structure search with the learned potential PET-MAD and D3 (64 atoms): 71 s on 16 vCPUs (AMD EPYC).", "r²SCAN+rVV10 relaxation of a slab in our DFT code, 3 runs (24 to 64 atoms): 79 to 334 s each on 16 vCPUs (Intel Xeon).", "r²SCAN+rVV10 single point of a slab in our DFT code (64 atoms): 201 s on 60 vCPUs (AMD EPYC).", "r²SCAN+rVV10 single point of a slab in our DFT code, 2 runs (24 to 40 atoms): 109 to 234 s each on 16 vCPUs (AMD EPYC, Intel Xeon)."]}